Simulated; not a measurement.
{"formula": "YAsTe", "space_group": "Pnma", "property": "band gap under pressure", "method": {"name": "r²SCAN+rVV10, from cells of slightly less and more volume with the shape and atoms relaxed, at 0 K", "program": "dft", "known_error": "In our tests of r²SCAN on nine mostly stiff crystals without moments, the gap's dE/d ln V was on average 1.0 eV from the measured one and its dE/dP 7 meV per GPa, though a soft crystal's error per GPa can be many times that."}, "notes": ["The slopes leave out spin–orbit coupling, which can change them."], "caution": "Some of these results are doubtful; see the notes after them.", "values": {"gap_slope_with_pressure_meV_per_GPa": 1.1, "gap_slope_with_log_volume_eV": -0.08, "least_direct_gap_slope_with_log_volume_eV": -0.55, "hydrostatic_bulk_modulus_GPa": 71.3}, "structure": {"cell": {"a": 7.527, "b": 4.043, "c": 9.901}, "sites": [["Y", "4c", 0.2308, 0.25, 0.1587], ["As", "4c", 0.096, 0.25, 0.4607], ["Te", "4c", 0.085, 0.25, 0.8516]], "relaxed_in": "r²SCAN+rVV10", "starting_structure": "a calculated one, made by putting other elements into a structure from the Materials Project or the Crystallography Open Database and relaxing it with the learned potential PET-OMat"}, "ground_state": {"method": "r²SCAN+rVV10", "program": "dft", "energy_above_hull_meV_per_atom": 0, "band_gap_eV": 0.36, "band_gap_with_spin_orbit_eV": 0.32, "magnetic_order": "none"}, "notes_on_the_results": {"notes": ["With 1% less and more volume (steps of 0.01 in ln V), and the shape and atoms relaxed, the pressure changes by +0.73 and −0.70 GPa, which is a bulk modulus of 71.3 GPa. Each 1% of volume changes a by 0.31%, b by 0.30% and c by 0.39%.", "The r²SCAN+rVV10 gap changes by +1 meV when squeezed and by 0 meV when stretched, so dE/d ln V is −0.08 eV and dE/dP is 1.1 meV per GPa.", "The least direct gap changes by +6 meV when squeezed and by −5 meV when stretched, so its dE/d ln V is −0.55 eV and its dE/dP is 7.7 meV per GPa.", "A slope of under 1 eV in the volume is within the method's error, so even its sign is unsure.", "The remaining notes are on the crystal's structure and ground state.", "In r²SCAN+rVV10, a gap as narrow as this crystal's is often half the real one, or less."]}, "run_times": {"this_property": ["r²SCAN+rVV10 relaxation in a fixed cell, 6 runs (12 atoms, 126 k-points): from 9 s (1 step) to 15 s (4 steps) on 16 vCPUs (AMD EPYC), summing to 72 s.", "r²SCAN+rVV10 single point with band energies, 3 runs (12 atoms, bands at 41 k-points): from 8 s (84 k-points) to 11 s (72 k-points) on 16 vCPUs (AMD EPYC), summing to 27 s.", "Together these used 26 vCPU-minutes."]}}